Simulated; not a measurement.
{"fragment": "F", "formula": "F", "covered_by": "Cl*, 6 in the cell, or 4.8 a nm²", "face": "tetragonal WSi₂(112)", "about": "Part of a network of reactions for the thermal atomic layer deposition of WSi2 on itself. The slab was cut from the crystal at rev-vdW-DF2's lattice (a = 3.226, c = 7.858 Å), and is 8.4 Å thick, with its lowest 57% of atoms held and Si outermost. In rev-vdW-DF2 it had the lowest surface energy of 19 endings of 9 low-index faces that aren't polar, each in its smallest cell, at chemical potentials midway between those of the film's equilibria with its two neighbouring solids. In rev-vdW-DF2's tests of this slab with Cl, CO and an adatom, a finer k-mesh than the energies' moved an energy of adsorption by up to 0.005 eV (0.3%), a wider cell (where the site was the same) by 0.04 eV (2.4%), and more held layers by 0.09 eV (5.5%), where the percentages are of those energies' mean size. Its outer atoms shift off their symmetric places, in patterns that lie within 0.02 eV a cell of one another. The film is taken to be this form of the crystal, though it may grow in another, or be amorphous.", "method": "Plane-wave PAW DFT in our DFT code. rev-vdW-DF2 made the structures and vibrations, from starts that learned potentials proposed, and r²SCAN+rVV10, optB88-vdW and RPBE are single points on those structures. optB88-vdW is close kin to rev-vdW-DF2, so their agreement shows little. RPBE has no dispersion, so it binds large fragments too weakly, to the slab and to each other. A star marks what is adsorbed. Energies are electronic, with no zero-point energy unless they say so. PET-MAD ran with D3 dispersion. The slab is W24Si60, with its lowest 48 atoms held, in a cell of 1.24 nm² by 25 Å, with a dipole correction. Its k-mesh is 2×2 shifted for structures and 3×3 for energies, which are extrapolated from a Gaussian smearing of 0.2 eV. Each energy had a search for lower electronic states. rev-vdW-DF2's also tested for a magnet, and the other methods have spin only where it found one. In a bond or a structure the slab's atoms are marked (s) and the layer's (l), and z is from the slab's highest atom under the layer alone. Atoms count as bonded within 1.22 times the sum of their covalent radii plus 0.1 Å, and hollows of different stacking aren't told apart. Wavenumbers are with the slab held still, so by the reduced mass the stretch of a bond to one of its atoms is too low, by up to about half where that atom is much the lighter. The layer is held still too, so the stretch of a heavy atom's bond to one of its light atoms can be several times too low. The layer's copies are spectators, and whatever the equation names is added to them. Every structure has that same count, which stay whole on the slab but are arranged anew, and its energy is taken against the layer alone, as its own search arranged it, which needn't be the lowest way. What is added can squeeze the spectators into the rest of a small cell, which can cost more than on a wide face at this coverage. Only a metal atom that is added, bare or in a complex, may bond to spectators, and not if one of its ligands is their like. Any other bond to one counts as another species, and so as another step. Whether such a layer would form, or last at a process's temperature, isn't tested here.", "the_layer_alone_in_rev-vdW-DF2": {"copies_by_their_bonds": {"Cl to 1 Si": 6}}, "known_errors": ["Against 9 binding energies of H, O and small molecules on Ru, Rh and Ir, derived from measurements, the mean absolute error was 0.33 eV (29% of the mean size) in rev-vdW-DF2, 0.49 (43%) in r²SCAN+rVV10, 0.33 (29%) in optB88-vdW and 0.29 (25%) in RPBE. In rev-vdW-DF2, all of them were too strong. RPBE's error is mostly that of NH₃ and two alkanes, which it binds too weakly or not at all. In rev-vdW-DF2, 7 differences between them of over 0.2 eV (0.61 on average) were 25% off, and 100% had the right sign. So rev-vdW-DF2 missed our pass mark (0.2 eV and 25%, with differences under 50% off and 85% right in sign). Trends between faces are barely tested. No measured case had a halogen, a precursor or a large ligand, or was on Mo or a compound.", "That check is of clean faces. Among spectators only two values were checked, water's binding among O on Ru and CO's barrier to burning among O on Rh (with 0.44 of a layer, against the measured 0.5), and the mean absolute error was 0.18 eV (20% of the mean size) in rev-vdW-DF2, 0.33 (37%) in r²SCAN+rVV10, 0.18 (21%) in optB88-vdW and 0.27 (30%) in RPBE. These are too few for a pass.", "A lower arrangement may exist. A fragment that is no step's reactant has seldom had such a start.", "Of 161 random states and tops on covered faces, a search twice as long from another seed found one lower by over 0.1 eV for 29 (18%), by 1.12 eV at most, and only a higher one for 25. It found one for 1 of the 2 that had none.", "In 14 random cases with no spin in the narrower cells, VASP's r²SCAN+rVV10 gave the saddles' heights over their two ends within 0.008 eV of this program's on average (1.0% of their mean size), and 0.04 eV at worst."], "search": "The learned potential PET-MAD relaxed 68 starts, and then 32 changes to the lowest. Some were set aside, as it bonded to a spectator (6 starts). Another learned potential relaxed the lowest again. DFT relaxed 3 of the proposed structures.", "reaction": "F(g) → F*", "its_energy_eV": {"covered": {"rev-vdW-DF2": -4.93, "r²SCAN+rVV10": -4.88, "optB88-vdW": -4.97, "RPBE": -4.17, "range": "0.80 eV, 17% of their mean size (0.09 eV without RPBE)", "signs": "agree"}, "clean": {"rev-vdW-DF2": -5.66, "r²SCAN+rVV10": -5.61, "optB88-vdW": -5.63, "RPBE": -5.26}}, "rise_from_the_clean_face_eV": {"rev-vdW-DF2": 0.72, "r²SCAN+rVV10": 0.73, "optB88-vdW": 0.67, "RPBE": 1.09, "range": "0.42 eV, 52% of their mean size (0.06 eV without RPBE)", "signs": "agree"}, "in_rev-vdW-DF2": {"bonded": "F to 1 Si", "bonded_on_the_clean_face": "F to 1 Si", "bonds_to_the_slab_Å": {"F1–Si(s)": [1.6]}, "bader_charge_e": -0.84, "work_function_eV": {"the_layer_alone": 5.74, "with_it": 5.67}, "to_the_nearest_spectators_Å": ["F1–Cl(l) 2.81", "F1–Cl(l) 3.33", "F1–Cl(l) 4.56"], "structure_Å": "F1 0.00 0.00 2.18; Si(s) 0.21 0.33 0.62; Cl(l) 1.50 2.07 0.99; Cl(l) -2.63 -2.04 2.09; Cl(l) 4.06 -2.07 2.09"}, "notes_on_the_results": {"doubts": ["F*, with the layer, moves an atom of the slab by about 1.31 Å, so it doesn't simply lie on the face as that was cut."]}, "run_times": ["a search for a fragment's layers with the learned potential PET-MAD (102 atoms): 2,910 s on 16 vCPUs (AMD EPYC).", "anneals by molecular dynamics, and relaxations with a learned potential, and not DFT (90 atoms): 103 s on one shared H100.", "relaxations with a learned potential, and not DFT, 2 runs (90 to 91 atoms): 1 to 2 s each on one shared H100.", "rev-vdW-DF2 relaxation of a slab in our DFT code, 6 runs (90 to 91 atoms): 60 to 139 s each on 16 vCPUs (AMD EPYC, Intel Xeon).", "rev-vdW-DF2 single point on a slab in our DFT code, with a search for lower electronic states, 3 runs (90 to 91 atoms): 26 to 297 s each on 16 vCPUs (AMD EPYC).", "a search for a fragment's poses with the learned potential PET-MAD (85 atoms): 71 s on 16 vCPUs (AMD EPYC).", "a search for a fragment's poses among spectators with the learned potential PET-MAD (91 atoms): 243 s on 16 vCPUs (Intel Xeon).", "r²SCAN+rVV10 single point on a slab in our DFT code, with a search for lower electronic states, 2 runs (90 to 91 atoms): 116 to 138 s each on 16 vCPUs (AMD EPYC, Intel Xeon).", "optB88-vdW single point on a slab in our DFT code, with a search for lower electronic states, 2 runs (90 to 91 atoms): 46 to 53 s each on 16 vCPUs (AMD EPYC, Intel Xeon).", "RPBE single point on a slab in our DFT code, with a search for lower electronic states, 2 runs (90 to 91 atoms): 28 to 36 s each on 16 vCPUs (AMD EPYC).", "rev-vdW-DF2 force constants of an adsorbate by finite differences in our DFT code (91 atoms): 133 s on 16 vCPUs (Intel Xeon)."]}